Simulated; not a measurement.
{"formula": "Sc6AgIn3", "space_group": "P2_1/m", "property": "orbital make-up of the electronic states", "method": {"name": "r²SCAN, with Löwdin's projections of the states", "program": "our DFT code", "known_error": "In our tests on 61 crystals, our DFT code and VASP agreed within 0.05 eV on a centre and 1 point on a share nine times in ten, but another choice of orbitals often changes a share by 10 to 60% of itself, and typically moves a centre by 0.1 eV, or by 0.3 for an early metal's d and 0.7 for a metal's p."}, "notes": ["Our DFT code projects the states on free atoms' orbitals, made orthogonal by Löwdin's method, and our own script averages over energy, so counts and shares are approximate.", "A shell's centre is the mean energy of the middle 80% of its filled states, over all its element's atoms, and its marks are the means around their 10% and 90% points. Its count includes its share of the bonds, so a formally empty shell has one too.", "Energies are from the Fermi level, and states are counted down to −12 eV, or −17 for Sc 3d, In 5s and In 5p. A shell may have gaps between its marks, so its centre is a mean and needn't be a level. Weight in a distant band can pull a mark far out, and the centre too.", "Densities of states are of both spins, and are converged to about 5%, except beside narrow peaks and in dips. Those at the Fermi level are averaged over about 0.1 eV, so beside a steep edge they take in its tail.", "The rest of the states lies in shells that aren't named, such as most elements' outer s, or in no orbital, as between the atoms. Most metals' empty p shells aren't projected on, so their neighbours' counts and shares take in part of that weight.", "The d shell of Sc is wide enough to take in part of the neighbours' states, so its weight in the filled states and at the Fermi level can be too high.", "These states are calculated without spin–orbit coupling, which would split In 5p.", "The remaining notes are on the crystal's structure and ground state.", "r²SCAN can give a metal moments that are too large, or that the real one lacks, and can choose the wrong order."], "structure": {"cell": {"a": 8.614, "b": 5.04, "c": 10.896, "beta": 108.88}, "sites": [["Sc", "2e", 0.0441, 0.25, 0.4181], ["Sc", "2e", 0.2639, 0.25, 0.0074], ["Sc", "2e", 0.3601, 0.25, 0.3295], ["Sc", "2e", 0.4132, 0.25, 0.6262], ["Sc", "2e", 0.6516, 0.25, 0.1979], ["Sc", "2e", 0.8299, 0.25, 0.8253], ["Ag", "2e", 0.5433, 0.25, 0.8946], ["In", "2e", 0.1242, 0.25, 0.717], ["In", "2e", 0.7225, 0.25, 0.5253], ["In", "2e", 0.9714, 0.25, 0.1198]], "relaxed_in": "r²SCAN", "starting_structure": "a calculated one from the Alexandria database"}, "values": {"filled_shells": {"Sc 3d": {"electrons_per_atom": 1.8, "centre_eV": -1.3, "lower_mark_eV": -4.3, "upper_mark_eV": -0.2}, "Ag 4d": {"electrons_per_atom": 9.7, "centre_eV": -5.21, "lower_mark_eV": -5.4, "upper_mark_eV": -4.8}, "In 5s": {"electrons_per_atom": 1.2, "centre_eV": -5.9, "lower_mark_eV": -7.6, "upper_mark_eV": -3.0}, "In 5p": {"electrons_per_atom": 2.7, "centre_eV": -2.24, "lower_mark_eV": -5.2, "upper_mark_eV": -0.7}}, "states_at_the_fermi_level_per_eV_per_atom": 0.61, "mean_states_per_eV_per_atom_in_ranges_from_the_fermi_level": {"−1.5 to 0 eV": 0.74, "−0.3 to 0 eV": 0.81, "0 to 0.3 eV": 0.77, "0 to 1.5 eV": 1.08}, "shares_at_the_fermi_level_percent": {"Sc 3d": 78, "In 5p": 12, "Ag 4d": 1, "In 5s": 1, "the rest": 8}, "states_at_the_fermi_level_per_eV_per_atom_of_its_element": {"Sc 3d": 0.79, "Ag 4d": 0.065, "In 5s": 0.015, "In 5p": 0.25}}, "ground_state": {"method": "r²SCAN", "program": "our DFT code", "energy_above_hull_meV_per_atom": 66, "magnetic_order": "antiferromagnetic"}, "notes_on_the_results": {"notes": ["Within 1.5 eV of the Fermi level the density of states, per eV and atom and averaged over about 0.1 eV, is highest (1.46) at the upper end of that range. Within 1.5 eV of the Fermi level it is lowest (0.52) at −0.75 eV."]}, "run_times": {"this_property": ["Our DFT code, r²SCAN single point with density of states (40 atoms, 84 k-points, 416-point k-mesh for the density of states, spin-polarised): 16 min on 16 vCPUs (Intel Xeon)."]}}